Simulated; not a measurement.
{"material": "HfO2 with Al on 6.25% of the cation sites and Nb on 6.25% of the cation sites, as a (001) film at -2% biaxial strain", "wanted": "its permittivity, stiffness and piezoelectric constants", "series": ["Fluorite oxides with 2 Al on cation sites and 2 Nb on cation sites, in a cell of 32 formula units, as a (001) film at -2% strain: the host changes", "HfO2 with 2 X on cation sites and 2 Nb on cation sites, in a cell of 32 formula units, as a (001) film at -2% strain: the element X changes", "HfO2 with 2 Al on cation sites and 2 Nb on cation sites, in a cell of 32 formula units, as a (001) film: the strain changes"], "method": "Plane-wave PAW DFT in our DFT code, at 0 K, in a neutral periodic cell of 32 formula units, Hf28Al2Nb2O64, with a smooth cutoff centred at 570 eV (510 in HSE06). Structures were searched with the learned potential PET-MAD, and relaxed on the forces of r²SCAN+rVV10. The cations are in one fixed quasi-random arrangement. The search for the tetragonal phase leans against forms in which Hf and Zr lose their eighth bond, so such a form can lie lower. The film is a bulk cell with no surfaces, whose plane is held at this strain from the same composition's stress-free polar phase (positive is tensile). It can stretch and shear out of that plane. The other phases are clamped to that plane, each in the lowest of the orientations that fit it best. One that wasn't found may last in an orientation that fits less well. Values in r²SCAN, PBEsol and LDA are each relaxed again in that functional, on its own lattice. Gaps are between the last filled and the first empty level on four k-points that include Γ, after a search for lower electronic states, and HSE06's are on the r²SCAN+rVV10 structures. Optical permittivities and Born charges are by perturbation theory, on k-points that our DFT code refines. The ions' harmonic response, the stiffness and the Berry phases are by finite differences on the k-point (¼, ¼, ¼).", "definitions": "Permittivities are relative and at fixed strain, stiffnesses are at fixed field, and piezoelectric constants are the proper ones. All are those of one domain, with no part from moving walls, hopping defects or a change of phase. Axes 1, 2 and 3 are x, y and z, which lie along or near each cell's a, b and c. In the polar phase a is the long axis, and c points along the polarisation as counted from the fluorite structure. The tetragonal phase has a cell like the fluorite's, and its fourfold axis is that of its largest shift, which is usually a. d33f is along the normal of the film, with the plane across it clamped. A mean is a third of the trace. Stiffnesses are the slopes of the stress in the strained state, and C13 is that of σ3. The effective polar frequency is that at which one vibration with all the Born charges' strength would give the ions' part of the permittivity. The shifts are means along axis 3, for a field or a strain along it, and linearity is tested only there. Coordinations are Hoppe's effective ones.", "known_errors": ["Mean errors of r²SCAN+rVV10 against measurements at room temperature, with marks that were set beforehand: monoclinic and polar fluorites' static permittivity, 17% on 4 values (mark 25%); bulk yttria-stabilised zirconia's static permittivity, 21% on 4 values (mark 20%) and 44% on 1 change with doping, which misses; doped tetragonal and cubic films' static permittivity, 41% on 6 values (mark 25%), which misses; yttria-stabilised zirconia's optical permittivity, 9% on 1 value (mark 10%).", "For HfO2 and its alloys alone, the sizes were off by these amounts: static permittivity −31 to +145% (8 values).", "For ZrO2 and its alloys alone, the sizes were off by these amounts: static permittivity −11 to +27% (6 values); optical permittivity +9% (1 value).", "Laboratories differ by up to about half on these permittivities. Stiffnesses, piezoelectric constants, strained films and uncompensated vacancies weren't checked against measurements.", "Against denser k-meshes, in one or two doped cells, the semilocal permittivities, stiffnesses and e33 moved by 0.2% at most, and the shears' e by under 2%, but the one k-point splits tetragonal HfO2's two equal principal values by up to 6%.", "In 16 polar cells VASP, along our DFT code's patterns of shifts, differed on average by 2.9% in the ions' part of ε33, 3.7% in e33 and 0.6% in C33.", "In 3 doped hafnias, the standard deviation between two or three quasi-random arrangements was 0 to 2% in the monoclinic phase's mean static permittivity, 1 to 5% in the polar one's, 18 to 39% in the tetragonal one's and 7 to 43% in e33.", "In 5 doped zirconias, the standard deviation between two or three quasi-random arrangements was 0 to 1% in the monoclinic phase's mean static permittivity, 1 to 10% in the polar one's, 2 to 7% in the tetragonal one's and 3 to 32% in e33."], "doubts": ["Some of these results are doubtful; see the notes after them."], "phases": {"polar orthorhombic (Pca2₁)": {"mean_static_permittivity": {"r²SCAN+rVV10": 20.3, "r²SCAN": 20.9, "PBEsol": 21.7, "LDA": 20.7}, "static_permittivity_normal_to_the_film": {"r²SCAN+rVV10": 21.7, "r²SCAN": 22.4, "PBEsol": 22.6, "LDA": 21.3}, "static_permittivity_11_22_33": {"r²SCAN+rVV10": [18.0, 21.2, 21.7], "r²SCAN": [18.5, 21.8, 22.4], "PBEsol": [19.3, 23.2, 22.6], "LDA": [18.5, 22.3, 21.3]}, "mean_optical_permittivity": {"r²SCAN+rVV10": 4.8, "r²SCAN": 4.77, "PBEsol": 5.21, "LDA": 5.23}, "e33_C_per_m2": {"r²SCAN+rVV10": -0.79, "r²SCAN": -0.66, "PBEsol": -0.77, "LDA": -0.97}, "e31_C_per_m2": {"r²SCAN+rVV10": -1.3, "r²SCAN": -1.51, "PBEsol": -1.29, "LDA": -1.1}, "e32_C_per_m2": {"r²SCAN+rVV10": -1.59, "r²SCAN": -1.57, "PBEsol": -1.54, "LDA": -1.53}, "e15_C_per_m2": {"r²SCAN+rVV10": -0.19, "r²SCAN": -0.23, "PBEsol": -0.22, "LDA": -0.19}, "e24_C_per_m2": {"r²SCAN+rVV10": 0.66, "r²SCAN": 0.68, "PBEsol": 0.68, "LDA": 0.7}, "d33f_pm_per_V": {"r²SCAN+rVV10": -1.91, "r²SCAN": -1.57, "PBEsol": -1.93, "LDA": -2.33}, "C11_C22_C33_GPa": {"r²SCAN+rVV10": [455, 413, 424], "r²SCAN": [434, 412, 423], "PBEsol": [433, 395, 405], "LDA": [468, 415, 425]}, "C23_C13_C12_GPa": {"r²SCAN+rVV10": [154, 134, 193], "r²SCAN": [152, 126, 182], "PBEsol": [149, 131, 186], "LDA": [159, 146, 206]}, "C44_C55_C66_GPa": {"r²SCAN+rVV10": [98, 101, 137], "r²SCAN": [96, 96, 134], "PBEsol": [90, 92, 120], "LDA": [95, 99, 126]}, "gap_eV": {"r²SCAN+rVV10": 3.58, "r²SCAN": 3.58, "PBEsol": 3.15, "LDA": 3.16, "HSE06": 4.71}, "lattice_constants_A": {"r²SCAN+rVV10": [5.13, 4.879, 5.087], "r²SCAN": [5.152, 4.891, 5.1], "PBEsol": [5.126, 4.881, 5.086], "LDA": [5.075, 4.842, 5.045]}, "what_explains_them_in_r²SCAN+rVV10": {"angles_deg": [90.8, 89.4, 90.0], "volume_per_cation_site_A3": 31.83, "density_g_per_cm3": 10.208, "by_element": {"Al": {"coordination": 5.2, "bond_A": 1.917, "bader_charge_e": 2.6, "mean_born_charge_e": 3.42, "shift_against_O_pm_per_MV_per_cm": 0.38, "shift_against_O_pm_per_percent_of_strain": -1.71}, "Hf": {"coordination": 6.7, "bond_A": 2.112, "bader_charge_e": 2.72, "mean_born_charge_e": 5.21, "shift_against_O_pm_per_MV_per_cm": 0.68, "shift_against_O_pm_per_percent_of_strain": -0.69}, "Nb": {"coordination": 6.5, "bond_A": 2.028, "bader_charge_e": 2.88, "mean_born_charge_e": 6.08, "shift_against_O_pm_per_MV_per_cm": 0.58, "shift_against_O_pm_per_percent_of_strain": -0.33}, "O": {"coordination": 3.3, "bond_A": 2.09, "bader_charge_e": -1.36, "mean_born_charge_e": -2.58}}, "mean_stress_in_the_plane_GPa": -9.7, "anions'_mean_polar_shift_A": 0.28, "effective_polar_frequency_per_cm": 329, "ions'_part_of_the_permittivity_33": {"linear": 16.9, "between fields of ±1 MV/cm": 16.9}, "with_the_ions_clamped": {"e33_C_per_m2": 0.62, "C33_GPa": 470}, "ions'_part_of_e33_C_per_m2": {"linear": -1.41, "between strains of ±0.5%": -1.41}}}, "tetragonal (P4₂/nmc)": {"orientation": "It has its fourfold axis along the film's normal.", "mean_static_permittivity": {"r²SCAN+rVV10": 28.1, "r²SCAN": 26.4, "PBEsol": 28.0, "LDA": 26.3}, "static_permittivity_normal_to_the_film": {"r²SCAN+rVV10": 17.4, "r²SCAN": 17.3, "PBEsol": 18.3, "LDA": 17.9}, "static_permittivity's_principal_values": {"r²SCAN+rVV10": [17.3, 28.4, 38.6], "r²SCAN": [17.2, 28.8, 33.4], "PBEsol": [18.2, 28.3, 37.5], "LDA": [17.8, 26.8, 34.2]}, "mean_optical_permittivity": {"r²SCAN+rVV10": 4.7, "r²SCAN": 4.67, "PBEsol": 5.1, "LDA": 5.14}, "gap_eV": {"r²SCAN+rVV10": 3.8, "r²SCAN": 3.8, "PBEsol": 3.38, "LDA": 3.4, "HSE06": 4.91}, "lattice_constants_A": {"r²SCAN+rVV10": [5.13, 4.879, 5.26], "r²SCAN": [5.152, 4.891, 5.285], "PBEsol": [5.126, 4.881, 5.255], "LDA": [5.075, 4.842, 5.195]}, "share_of_Hf_and_Zr_with_eight_bonds_of_those_that_vacancies_allow": {"r²SCAN+rVV10": 0.29, "r²SCAN": 0.21, "PBEsol": 0.29, "LDA": 0.36}, "what_explains_them_in_r²SCAN+rVV10": {"angles_deg": [90.5, 93.5, 90.0], "volume_per_cation_site_A3": 32.85, "density_g_per_cm3": 9.89, "by_element": {"Al": {"coordination": 4.0, "bond_A": 1.806, "bader_charge_e": 2.59, "mean_born_charge_e": 3.25, "shift_against_O_pm_per_MV_per_cm": 0.91}, "Hf": {"coordination": 6.3, "bond_A": 2.108, "bader_charge_e": 2.72, "mean_born_charge_e": 5.16, "shift_against_O_pm_per_MV_per_cm": 0.51}, "Nb": {"coordination": 5.7, "bond_A": 1.997, "bader_charge_e": 2.88, "mean_born_charge_e": 6.1, "shift_against_O_pm_per_MV_per_cm": 0.1}, "O": {"coordination": 3.0, "bond_A": 2.078, "bader_charge_e": -1.36, "mean_born_charge_e": -2.55}}, "mean_stress_in_the_plane_GPa": -3.9, "anions'_mean_tetragonal_shift_along_a_b_c_A": [0.0, 0.02, 0.36], "effective_polar_frequency_per_cm": 261, "ions'_part_of_the_permittivity_33": {"linear": 12.9, "between fields of ±1 MV/cm": 12.9}}}, "monoclinic (P2₁/c)": {"orientation": "It has its long axis (when stress-free) along the film's normal and its twofold axis in the film's plane.", "mean_static_permittivity": {"r²SCAN+rVV10": 17.7, "r²SCAN": 18.1, "PBEsol": 18.6, "LDA": 17.7}, "static_permittivity_normal_to_the_film": {"r²SCAN+rVV10": 15.1, "r²SCAN": 15.5, "PBEsol": 15.8, "LDA": 15.0}, "static_permittivity's_principal_values": {"r²SCAN+rVV10": [14.7, 19.0, 19.3], "r²SCAN": [15.0, 19.5, 19.8], "PBEsol": [15.4, 20.0, 20.3], "LDA": [14.7, 18.9, 19.5]}, "mean_optical_permittivity": {"r²SCAN+rVV10": 4.68, "r²SCAN": 4.64, "PBEsol": 5.07, "LDA": 5.09}, "gap_eV": {"r²SCAN+rVV10": 3.52, "r²SCAN": 3.52, "PBEsol": 3.09, "LDA": 3.1, "HSE06": 4.63}, "lattice_constants_A": {"r²SCAN+rVV10": [5.13, 4.879, 5.307], "r²SCAN": [5.152, 4.891, 5.332], "PBEsol": [5.126, 4.881, 5.317], "LDA": [5.075, 4.842, 5.268]}, "what_explains_them_in_r²SCAN+rVV10": {"angles_deg": [97.6, 89.7, 90.0], "volume_per_cation_site_A3": 32.92, "density_g_per_cm3": 9.871, "by_element": {"Al": {"coordination": 5.4, "bond_A": 1.936, "bader_charge_e": 2.6, "mean_born_charge_e": 3.49, "shift_against_O_pm_per_MV_per_cm": 0.62}, "Hf": {"coordination": 6.6, "bond_A": 2.105, "bader_charge_e": 2.71, "mean_born_charge_e": 5.15, "shift_against_O_pm_per_MV_per_cm": 0.4}, "Nb": {"coordination": 6.5, "bond_A": 2.025, "bader_charge_e": 2.89, "mean_born_charge_e": 6.2, "shift_against_O_pm_per_MV_per_cm": 0.38}, "O": {"coordination": 3.3, "bond_A": 2.089, "bader_charge_e": -1.36, "mean_born_charge_e": -2.56}}, "mean_stress_in_the_plane_GPa": -7.8, "effective_polar_frequency_per_cm": 356, "ions'_part_of_the_permittivity_33": {"linear": 10.6, "between fields of ±1 MV/cm": 10.6}}}}, "changes": {"from": "HfO2 with Al on 6.25% of the cation sites and Nb on 6.25% of the cation sites, as a (001) film at 0% biaxial strain", "the polar phase's static permittivity normal to the film": {"r²SCAN+rVV10": -1.8, "r²SCAN": -2.4, "PBEsol": -1.8, "LDA": -1.3, "methods_agree_on_the_sign": "yes"}, "the polar phase's e33, in C/m²": {"r²SCAN+rVV10": 0.73, "r²SCAN": 0.85, "PBEsol": 0.68, "LDA": 0.56, "methods_agree_on_the_sign": "yes"}, "the polar phase's d33 with its plane clamped, in pm/V": {"r²SCAN+rVV10": 1.86, "r²SCAN": 2.24, "PBEsol": 1.87, "LDA": 1.52, "methods_agree_on_the_sign": "yes"}, "the monoclinic phase's static permittivity normal to the film, with its long axis (when stress-free) along the film's normal and its twofold axis in the film's plane": {"r²SCAN+rVV10": -0.4, "r²SCAN": -0.4, "PBEsol": -0.4, "LDA": -0.4, "methods_agree_on_the_sign": "yes"}}, "r²SCAN+rVV10_structure_of_the_polar_phase": {"cell_A": [[10.26, 0.0, 0.0], [0.0, 9.759, 0.0], [0.104, -0.141, 10.173]], "fractional_positions": {"Al": "0.9759 0.0110 0.9717; 0.4667 0.5061 0.4810", "Hf": "0.9812 0.9882 0.5067; 0.0171 0.7642 0.7574; 0.0158 0.7643 0.2511; 0.9843 0.4873 0.0016; 0.9873 0.4919 0.4995; 0.0205 0.2608 0.7468; 0.0173 0.2525 0.2465; 0.7647 0.9873 0.7532; 0.7717 0.9872 0.2478; 0.7384 0.7603 0.0046; 0.7303 0.7508 0.5006; 0.7675 0.4896 0.2531; 0.7332 0.2525 0.0055; 0.7357 0.2612 0.5021; 0.4864 0.9894 0.9978; 0.4850 0.9890 0.5041; 0.5143 0.7509 0.7442; 0.5171 0.7608 0.2498; 0.4825 0.4885 0.0059; 0.5173 0.2632 0.7493; 0.2672 0.9881 0.7550; 0.2653 0.9878 0.2485; 0.2312 0.7620 0.0025; 0.2328 0.7590 0.5012; 0.2727 0.4904 0.7474; 0.2645 0.4907 0.2507; 0.2310 0.2522 0.9983; 0.2388 0.2604 0.4999", "Nb": "0.7695 0.4866 0.7553; 0.5169 0.2654 0.2608", "O": "0.8729 0.8607 0.8837; 0.8786 0.8487 0.6308; 0.8686 0.8528 0.3816; 0.8740 0.8420 0.1338; 0.9351 0.5843 0.8157; 0.8141 0.5830 0.5749; 0.9348 0.5879 0.3197; 0.8118 0.5803 0.0661; 0.8660 0.3524 0.8725; 0.8882 0.3559 0.6258; 0.8684 0.3528 0.3753; 0.8812 0.3481 0.1252; 0.9360 0.0892 0.8118; 0.8126 0.0885 0.5723; 0.9331 0.0875 0.3229; 0.8234 0.0792 0.0594; 0.6195 0.8853 0.8729; 0.6297 0.8912 0.6240; 0.6206 0.9021 0.3738; 0.6307 0.9001 0.1236; 0.6923 0.6542 0.8094; 0.5612 0.6459 0.5609; 0.6857 0.6638 0.3156; 0.5672 0.6613 0.0675; 0.6249 0.4009 0.8819; 0.6511 0.3877 0.6421; 0.6073 0.4014 0.3899; 0.6276 0.3949 0.1354; 0.6809 0.1572 0.8275; 0.5672 0.1617 0.5677; 0.6839 0.1732 0.3089; 0.5641 0.1629 0.0778; 0.3691 0.8504 0.8751; 0.3809 0.8507 0.6259; 0.3702 0.8584 0.3750; 0.3851 0.8522 0.1240; 0.4383 0.5850 0.8234; 0.3179 0.5861 0.5609; 0.4341 0.5896 0.3171; 0.3131 0.5853 0.0694; 0.3711 0.3506 0.8774; 0.3927 0.3606 0.6211; 0.3727 0.3589 0.3764; 0.3844 0.3456 0.1321; 0.4384 0.0857 0.8151; 0.3157 0.0872 0.5680; 0.4399 0.0998 0.3166; 0.3158 0.0830 0.0637; 0.1137 0.9074 0.8879; 0.1293 0.8990 0.6319; 0.1196 0.9009 0.3812; 0.1367 0.8886 0.1353; 0.1869 0.6670 0.8144; 0.0644 0.6646 0.5702; 0.1836 0.6623 0.3207; 0.0636 0.6589 0.0675; 0.1208 0.3992 0.8735; 0.1366 0.3986 0.6234; 0.1193 0.3948 0.3734; 0.1312 0.3915 0.1235; 0.1888 0.1659 0.8119; 0.0666 0.1644 0.5636; 0.1895 0.1645 0.3131; 0.0631 0.1494 0.0585"}}, "notes_on_the_results": {"doubts": ["In every method the tetragonal cell has distorted with the cell's own period, and only 21 to 36% of the Hf and Zr that could have eight bonds keep them. That can halve its permittivity."]}, "run_times": ["one phase's search with PET-MAD, and its r²SCAN+rVV10 relaxations in our DFT code, 6 runs (96 atoms): 183 to 680 s each on 8 vCPUs (AMD EPYC).", "one phase's r²SCAN+rVV10 relaxations in our DFT code as a clamped film, with starts and steps from PET-MAD, 3 runs (96 atoms): 235 to 440 s each on 8 vCPUs (AMD EPYC, Intel Xeon).", "r²SCAN+rVV10 relaxations and responses to fields and strains, for 3 phases, in our DFT code (96 atoms): 3,053 s on 16 vCPUs (AMD EPYC).", "the phases relaxed again in r²SCAN, in our DFT code, with steps from PET-MAD (96 atoms): 252 s on 8 vCPUs (Intel Xeon).", "r²SCAN relaxations and responses to fields and strains, for 3 phases, in our DFT code (96 atoms): 1,751 s on 16 vCPUs (AMD EPYC).", "the phases relaxed again in PBEsol, in our DFT code, with steps from PET-MAD (96 atoms): 626 s on 8 vCPUs (Intel Xeon).", "PBEsol relaxations and responses to fields and strains, for 3 phases, in our DFT code (96 atoms): 3,116 s on 16 vCPUs (Intel Xeon).", "the phases relaxed again in LDA, in our DFT code, with steps from PET-MAD (96 atoms): 203 s on 8 vCPUs (Intel Xeon).", "LDA relaxations and responses to fields and strains, for 3 phases, in our DFT code (96 atoms): 2,181 s on 16 vCPUs (Intel Xeon).", "HSE06 single points in our DFT code, with a search for lower electronic states (96 atoms): 1,671 s on 16 vCPUs (Intel Xeon)."]}